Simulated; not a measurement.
{"formula": "PrCu2Ge2", "space_group": "I4/mmm", "property": "electric field gradients and quadrupole couplings", "method": {"name": "r²SCAN", "program": "our DFT code", "known_error": "In our tests on 74 crystals, 83 quadrupole couplings of various elements lay typically 10% from the measured ones, and within 25% four times in five, though small ones can be far off."}, "notes": ["The gradients are for atoms at rest. Vzz is the tensor's principal value of largest size. A coupling is the size of eQVzz/h, for the isotope's tabulated quadrupole moment Q (Stone, IAEA, INDC(NDS)-0833, 2021).", "In our tests on five metals of lanthanides with 4f in the core, each relaxed in both codes, our DFT code's and VASP's gradients at atoms other than the lanthanide and Pt differed by up to a quarter, and small ones and their asymmetries by more.", "Any hyperfine field from the 4f moments of Pr is left out.", "The remaining notes are on the crystal's structure and ground state.", "Pr is calculated as trivalent, with its 4f electrons held in the core, so their moment and levels are left out. Its PAW file is pslibrary's, regenerated with an added f projector that was set by agreement with VASP."], "caution": "Some of these results are doubtful; see the notes after them.", "structure": {"cell": {"a": 4.166, "c": 10.171}, "sites": [["Pr", "2a", 0, 0, 0], ["Cu", "4d", 0, 0.5, 0.25], ["Ge", "4e", 0, 0, 0.3757]], "relaxed_in": "r²SCAN", "starting_structure": "a calculated one from the Materials Project"}, "values": {"sites": {"Pr": {"Vzz_1e21_V_per_m2": null}, "Cu": {"Vzz_1e21_V_per_m2": -1.07, "asymmetry": 0.0, "Vzz_axis": "along c", "isotope": "63Cu", "quadrupole_coupling_size_MHz": 5.7, "highest_NQR_line_MHz": 2.85}, "Ge": {"Vzz_1e21_V_per_m2": 7.0, "asymmetry": 0.0, "isotope": "73Ge", "quadrupole_coupling_size_MHz": 33.2, "highest_NQR_line_MHz": 5.53}}}, "ground_state": {"method": "r²SCAN", "program": "our DFT code", "energy_above_hull_meV_per_atom": 0, "magnetic_order_without_4f_moments": "none"}, "notes_on_the_results": {"notes": ["In 10²¹ V/m², Vzz comes out as +2.17 (asymmetry 0.00) at Pr. That isn't given as a value, since the 4f electrons are frozen as a round shell, which leaves out their own gradient.", "By Löwdin's projections, Cu's d orbitals hold 9.71 electrons, and dxy + dx²−y² − (dxz + dyz)/2 − dz² is +0.02, with z along the axis of Vzz. These counts move charge from anions to cations, so they compare only between sites with like neighbours, and to about 0.03 electron. A positive imbalance makes Vzz more positive, but uneven p orbitals, which aren't counted, often outweigh it.", "At Ge, a coarser mesh of k-points may change the gradient by up to a quarter, or by 0.04 × 10²¹ V/m² where it is small.", "The remaining notes are on the crystal's structure and ground state.", "Learned potentials relaxed some other structures of this formula and put them higher, and DFT didn't calculate them, so one may still be lower."]}, "run_times": {"this_property": ["Our DFT code, r²SCAN single point with electric field gradients, 2 runs (5 atoms): 11 s (2,025 k-points) and 20 s (4,608 k-points) on 4 vCPUs (AMD EPYC).", "Our DFT code, r²SCAN single point (5 atoms, 972 k-points): 13 s on 4 vCPUs (AMD EPYC).", "Together these used 2.9 vCPU-minutes."]}}